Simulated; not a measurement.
{"formula": "PbS", "space_group": "Fm-3m", "property": "a dopant's or impurity's charge states, levels and formation energy", "of": {"defect": "interstitial Co"}, "series": ["Guests between the atoms in PbS (Fm-3m)", "Co between the atoms in different crystals"], "results": {"r²SCAN+rVV10": {"method": {"name": "r²SCAN+rVV10 supercell at one k-point, searched from several starting structures in PBEsol, corrected for its size, and set against HSE06's band edges, with the energies of the states that are stable or nearly so from a larger supercell of 128 atoms at four k-points", "program": "VASP 6.6.1 for the supercells and the alignment of the band edges, and our DFT code for the host's permittivities, gap in HSE06 and competing phases, with our own scripts for the search, the relaxations and the size correction", "known_error": "As it's run here, against 10 measured levels of interstitials (all in Si or Ge), this method was 0.08 eV off on average, or 7% of the gap (18% at worst), where guessing mid-gap is 27% off. Any that it didn't find in the gap (2) count as at its edge. That passed our mark. For impurities of all sorts it missed our pass mark in Ge, since it lacked over a fifth of the levels and it often mistook the change from one guest to another: 29 levels were 24% of the gap off on average, and mostly too high. The tests of the method as it's run here weren't blind: the calculation, and our rules for which values count, were refined after results on those cases had been seen, though nothing was fitted to them. Formation energies were checked only for 8 interstitial 3d metals in Si, and were 0.43 eV (16%) from measured ones on average, and mostly too low.", "formation_energies": "They are VASP's, all lowered by 0.03 eV, which is our DFT code's difference from it on single points at a charge of +2, each with its own elements. That is because VASP's PAW files here are lighter."}, "values": {"host_band_gap_in_HSE06_eV": 0.8, "stable_charges": [2, 1, 0], "further_charges_may_be_stable": true, "transition_levels": [{"charges": "+2/+1", "above_valence_band_eV": 0.41, "below_conduction_band_eV": 0.39}, {"charges": "+1/0", "above_valence_band_eV": null, "below_conduction_band_eV": null}], "formation_energy_with_fermi_level_at_valence_band_top_eV": {"+2": 0.65, "+1": 1.06, "0": null}, "formation_energy_with_fermi_level_in_mid_gap_eV": 1.45, "growth_for_these_energies": {"favours_the_defect": "most", "chemical_potentials_from_elements_at_0_K_eV": {"Co": 0.0}, "in_equilibrium_with": ["elemental Co"]}, "unpaired_electrons": {"+2": 3, "+1": 2}, "capture_of_a_carrier": {"check_of_the_relaxation_energy": {"method": "r²SCAN+rVV10 in VASP, on its own structures, corrected for each cell's size", "in_the_first_supercell_at_one_k_point_eV": 0.34, "in_128_atoms_with_four_k_points_eV": 0.34}, "charge_before": 1, "captures": "hole", "zero_phonon_line_eV": 0.42, "relaxation_energy_eV": 0.34, "mean_phonon_energy_meV": 19, "huang_rhys_factor": 17.6, "classical_barrier_to_nonradiative_capture_eV": 0.0, "emission_peak_if_radiative_eV": null, "emission_width_at_300_K_eV": null}}, "bader_charges": {"method": "Bader's partition of r²SCAN+rVV10's density in our DFT code, on VASP's structures and spins, in units of e. They are usually much smaller than formal charges.", "by_the_cell's_charge": {"+2": {"guest": 0.8, "nearest_neighbours": [{"element": "S", "count": 4, "mean_charge": -1.02, "in_the_perfect_crystal": -1.06}]}, "+1": {"guest": 0.56, "nearest_neighbours": [{"element": "S", "count": 4, "mean_charge": -1.04, "in_the_perfect_crystal": -1.06}]}}}, "second_code": {"method": "Our DFT code repeated the stable states in r²SCAN+rVV10 as single points on VASP's structures and spins, with its own PAW files and its own energies of the elements. It then searched each for a lower electronic state, with the spin free and the atoms held. The structures, the band edges, any change in a larger supercell and any hydrogen-like estimate are taken from the first calculation, so those aren't checked.", "levels_above_valence_band": {"(+2/+1)": {"VASP_eV": 0.41, "dft_eV": 0.41, "difference_as_percent_of_the_gap": -0.2}}, "formation_energy_from_the_elements_in_mid_gap": {"VASP_eV": 1.48, "dft_eV": 1.45, "difference_as_percent": -2.2}, "search_by_charge": {"+2": "It found no state more than 0.05 eV lower.", "+1": "It found no state more than 0.05 eV lower."}}}, "HSE06": {"method": {"name": "HSE06 supercell at one k-point, with the atoms relaxed from where r²SCAN+rVV10 left them after a search in PBEsol, and corrected for its size, with r²SCAN+rVV10's changes of energy in a larger supercell of 128 atoms at four k-points", "program": "Our DFT code, after the semilocal runs in VASP 6.6.1, with our own scripts for the search, the relaxations and the size correction", "known_error": "As it's run here, against 9 measured levels of interstitials (all in Si or Ge), this method was 0.13 eV off on average, or 12% of the gap (28% at worst), where guessing mid-gap is 26% off. Any that it didn't find in the gap (2) count as at its edge. That missed our pass mark, since it lacked over a fifth of the levels. It gave no value for 1 more. For impurities of all sorts it missed our pass mark in Ge, since it lacked over a fifth of the levels and it often mistook the change from one guest to another: 30 levels were 24% of the gap off on average, and mostly too high. The tests of the method as it's run here weren't blind: the calculation, and our rules for which values count, were refined after results on those cases had been seen, though nothing was fitted to them."}, "values": {"host_band_gap_eV": 0.8, "stable_charges": [2, 1, 0], "further_charges_may_be_stable": true, "transition_levels": [{"charges": "+2/+1", "above_valence_band_eV": 0.62, "below_conduction_band_eV": 0.19}, {"charges": "+1/0", "above_valence_band_eV": null, "below_conduction_band_eV": null}], "capture_of_a_carrier": {"check_of_the_relaxation_energy": {"method": "r²SCAN+rVV10 in VASP, on its own structures, corrected for each cell's size", "in_the_first_supercell_at_one_k_point_eV": 0.34, "in_128_atoms_with_four_k_points_eV": 0.34}, "charge_before": 1, "captures": "hole", "zero_phonon_line_eV": 0.62, "relaxation_energy_eV": 0.4, "mean_phonon_energy_meV": 20, "huang_rhys_factor": 20.5, "classical_barrier_to_nonradiative_capture_eV": 0.03, "emission_peak_if_radiative_eV": null, "emission_width_at_300_K_eV": null}}}, "DD-RSH-CAM": {"method": {"name": "DD-RSH-CAM supercell at one k-point, with the atoms relaxed from where r²SCAN+rVV10 left them after a search in PBEsol, and also from where the other hybrid did, and corrected for its size, with r²SCAN+rVV10's changes of energy in a larger supercell of 128 atoms at four k-points", "program": "Our DFT code, after the semilocal runs in VASP 6.6.1, with our own scripts for the search, the relaxations and the size correction", "known_error": "As it's run here, against 9 measured levels of interstitials (all in Si or Ge), this method was 0.23 eV off on average, or 20% of the gap (54% at worst), and mostly too high, where guessing mid-gap is 26% off. Any that it didn't find in the gap (2) count as at its edge. That missed our pass mark, since it lacked over a fifth of the levels. It gave no value for 1 more. For impurities of all sorts it missed our pass mark in Ge, since it lacked over a fifth of the levels and it often mistook the change from one guest to another: 30 levels were 23% of the gap off on average, and mostly too high. The tests of the method as it's run here weren't blind: the calculation, and our rules for which values count, were refined after results on those cases had been seen, though nothing was fitted to them."}, "values": {"host_band_gap_eV": 0.59, "stable_charges": null, "transition_levels": [{"charges": "+2/+1", "above_valence_band_eV": null, "below_conduction_band_eV": null}, {"charges": "+1/0", "above_valence_band_eV": null, "below_conduction_band_eV": null}]}}}, "agreement": "The functionals r²SCAN+rVV10 and HSE06 agree that this defect can turn positive (a donor level), and that it is stable at a charge of +2, +1 and 0. A level counts here however deep it is, and needn't dope the crystal. Further charges may be stable in each. The defect has no settled list of charges in DD-RSH-CAM. The one level that can be compared is (+2/+1): r²SCAN+rVV10 and HSE06 put it 51% and 78% of the way up their gaps, and differ by 27% of the gap. Levels that aren't settled in r²SCAN+rVV10, HSE06 and DD-RSH-CAM are left out of this comparison, and may differ more. These results aren't independent: the hybrids start from r²SCAN+rVV10's structures and spins, or from each other's, and try no other charge, and r²SCAN+rVV10 takes HSE06's band edges.", "formation_energy_from_the_elements_in_mid_gap": {"about": "The guest comes from its element at 0 K, and any atom that it replaces returns to its own, so no compound limits their chemical potentials. The Fermi level is in the middle of HSE06's gap, and each method has its own lowest charge there. The elements have r²SCAN's structures and magnetic orders in each method, but for weak moments and moves worth under 0.05 eV, and any change that r²SCAN found in a larger supercell is added in each. Unless it's noted otherwise, the r²SCAN and rev-vdW-DF2 values are VASP's, shifted by our DFT code's difference from it on single points in r²SCAN. The HSE06 value comes from the same code and supercells as its levels, with no dispersion forces. The rev-vdW-DF2 value comes from single points in VASP on r²SCAN's structures and spins, at each charge within 0.5 eV of the lowest in r²SCAN. HSE06's and rev-vdW-DF2's formation energies haven't been checked against measurements. The charge in mid-gap is +2 in r²SCAN+rVV10, +2 in HSE06, +1 in rev-vdW-DF2. HSE06's value rests on elemental Co, and a hybrid is poorly suited to a magnetic metal.", "r²SCAN+rVV10": {"program": "VASP, shifted towards our DFT code", "charge": 2, "energy_eV": 1.45}, "HSE06": {"program": "our DFT code", "charge": 2, "energy_eV": 0.55, "by_charge_with_fermi_level_at_valence_band_top_eV": {"+2": -0.26, "+1": 0.36}}, "rev-vdW-DF2": {"program": "VASP, shifted towards our DFT code", "charge": 1, "energy_eV": 1.91}, "agreement": {"on_the_sign": "they agree", "spread_eV": 1.36, "spread_as_percent_of_the_mean_size": 104}}, "explaining_quantities": {"about": "These are for the first supercell, and the charges that came out stable, except those whose energy is only an estimate. Each functional relaxes from the last one's structure, and stops once it's predicted to gain under 8 meV more (16 in r²SCAN, after its first step), so distances may be a few hundredths of an Å off its own minimum, or still the last one's. One k-point can split bonds that should be equal, by as much as 6% for a soft centre in a narrow gap, and so a splitting of that size doesn't show a real distortion. A guest's move off its site may be false too. Orbitals are Kohn–Sham ones at the supercell's one k-point, which misses the band edges, and count from that functional's own valence-band top with no correction for the cell's charge, so they aren't transition levels. The nearest atoms needn't all be bonded.", "host_band_edges_on_r²SCAN+rVV10's_structure_with_the_mean_potentials_aligned": {"r²SCAN+rVV10": {"valence_band_top_eV": 0.0, "conduction_band_bottom_eV": 0.6}, "HSE06": {"valence_band_top_eV": -0.15, "conduction_band_bottom_eV": 0.66}}, "host_static_permittivity_in_r²SCAN_principal_values": [217.1, 217.1, 217.1], "r²SCAN+rVV10": {"moments_and_shares": "within VASP's atomic spheres", "by_charge": {"+2": {"nearest_atoms_Å": {"S": [2.33, 2.34, 2.34, 2.37], "Pb": [2.9]}, "largest_move_of_a_host_atom_Å": 0.4, "the_cell's_moment_μB": 3, "moment_on_the_guest_μB": 2.26, "highest_filled_orbital": {"eV": -0.42, "percent_on_the_guest": 2}, "lowest_empty_orbital": {"eV": 0.54, "percent_on_the_guest": 68}}, "+1": {"nearest_atoms_Å": {"S": [2.24, 2.46, 2.49, 2.54], "Pb": [2.78]}, "largest_move_of_a_host_atom_Å": 0.36, "the_cell's_moment_μB": 2, "moment_on_the_guest_μB": 1.79, "highest_filled_orbital": {"eV": -0.07, "percent_on_the_guest": 69}, "lowest_empty_orbital": {"eV": 0.87, "percent_on_the_guest": 4}}}}, "HSE06": {"moments_and_shares": "Hirshfeld's and Voronoi's, in our DFT code", "by_charge": {"+2": {"nearest_atoms_Å": {"S": [2.35, 2.35, 2.36, 2.37], "Pb": [2.91]}, "largest_move_of_a_host_atom_Å": 0.39, "the_cell's_moment_μB": 3, "moment_on_the_guest_μB": 2.45, "highest_filled_orbital": {"eV": -0.46, "percent_on_the_guest": 1}, "lowest_empty_orbital": {"eV": 1.05, "percent_on_the_guest": 6}}, "+1": {"nearest_atoms_Å": {"S": [2.27, 2.48, 2.52, 2.54], "Pb": [2.78, 2.8, 2.83]}, "largest_move_of_a_host_atom_Å": 0.34, "the_cell's_moment_μB": 2, "moment_on_the_guest_μB": 1.84, "highest_filled_orbital": {"eV": -0.36, "percent_on_the_guest": 46}, "lowest_empty_orbital": {"eV": 1.11, "percent_on_the_guest": 2}}}}, "DD-RSH-CAM": {"moments_and_shares": "Hirshfeld's and Voronoi's, in our DFT code", "by_charge": {"+2": {"is_settled": false, "nearest_atoms_Å": {"S": [2.4, 2.41, 2.41, 2.41], "Pb": [2.95, 2.96, 2.98, 2.98]}, "largest_move_of_a_host_atom_Å": 0.42, "the_cell's_moment_μB": 3, "moment_on_the_guest_μB": 2.71, "highest_filled_orbital": {"eV": -0.49, "percent_on_the_guest": 0}, "lowest_empty_orbital": {"eV": 0.85, "percent_on_the_guest": 2}}}}}, "structure": {"host": {"relaxed_in": "r²SCAN+rVV10", "relaxed_by": "our DFT code", "cell": {"a": 5.942}, "sites": [["Pb", "4a", 0, 0, 0], ["S", "4b", 0.5, 0.5, 0.5]], "starting_structure": "a measured one from the Crystallography Open Database"}, "defect_in_r²SCAN+rVV10": {"supercell_vectors_Å": [[8.913, 0.0, -8.913], [0.0, 8.913, -8.913], [8.913, 8.913, 0.0]], "the_16_nearest_atoms_from_the_guest_by_charge_Å": {"+2": [["S", -1.32, 1.38, 1.33], ["S", -1.33, -1.28, -1.43], ["S", 1.43, -1.27, 1.34], ["S", 1.39, 1.32, -1.39], ["Pb", -1.67, -1.72, 1.63], ["Pb", 1.74, 1.73, 1.61], ["Pb", -1.64, 1.71, -1.77], ["Pb", 1.71, -1.67, -1.75], ["Pb", -1.46, 1.51, 4.36], ["Pb", 1.52, -1.47, 4.38], ["Pb", -4.4, 1.52, 1.42], ["Pb", 1.52, -4.41, 1.41], ["Pb", -1.45, 4.45, 1.39], ["S", -1.44, -1.46, 4.45], ["S", -4.47, -1.46, 1.45], ["Pb", -1.47, -4.42, -1.58]], "+1": [["S", -1.21, 1.38, 1.3], ["S", -1.14, -1.49, -1.59], ["S", 1.64, -1.45, 1.19], ["S", 1.62, 1.18, -1.56], ["Pb", -1.46, -1.86, 1.45], ["Pb", 1.89, 1.51, 1.43], ["Pb", -1.45, 1.52, -1.91], ["Pb", 1.76, -1.7, -1.77], ["Pb", -1.3, 1.36, 4.25], ["Pb", -4.26, 1.36, 1.28], ["Pb", -1.3, 4.33, 1.26], ["S", -4.28, -1.6, 1.31], ["S", -1.24, -1.6, 4.31], ["S", -4.29, 1.36, -1.68], ["Pb", 1.7, -1.62, 4.22], ["Pb", -4.25, -1.63, -1.72]]}}}, "notes": {"on all the methods": ["Charges from +3 to −1 were calculated, in a supercell of 54 atoms whose images lie 12.6 Å apart. There, at one mean-value k-point, away from Γ, VASP relaxed 114 defect structures with PBEsol, and then, with r²SCAN+rVV10, the best at each charge that the defect held. A relaxation stops, often at its first step in the second functional, once it is predicted to gain under 4 meV more in the first or 8 meV in the second (16 after its first step), and that gain is counted. One that runs out of steps may have up to 50 meV left. The size correction (after Kumagai and Oba) uses a static permittivity of over 200. Of the structures in PBEsol, 76 began from random places, at charges of +2, +1, 0 and −1. An earlier best structure at each such charge was also relaxed further in PBEsol, towards a tolerance of 0.2 meV. Where PBEsol left other forms near the best there, the lowest few were relaxed in r²SCAN+rVV10 too. Last, four in PBEsol began from the best structure of a nearby charge. That stage, with its finds carried to nearby charges, lowered the first supercell's own state by 0.22 eV at 0 and 0.22 eV at −1. Since the first supercell's size can decide between close structures, one more of them, at a charge of +2, was relaxed in r²SCAN+rVV10 in a larger one too. No clearly lower state came of that. Afterwards the best structure was relaxed again in r²SCAN+rVV10 with another net moment: 2 μB at −1. Such starting structures were picked by the spins that a hybrid or a second code had found in a first pass, by close d orbitals, or by the next charge's new spin. That gave a lower state, in the first supercell by 0.18 eV at −1 (from 0 to 2 μB).", "Only its likeliest places and some random ones were calculated, so a lower one may have been missed.", "A guest that takes a host atom's site, and leaves that atom between the others, can count as this defect too, but the search often misses such forms. The values aren't compared with those of the two as separate defects, which may cost less.", "Only the nearest neighbours are listed, so longer bonds may be left out.", "Every value leaves out spin–orbit coupling, which in r²SCAN+rVV10 narrows the host's gap by 0.48 eV (82%).", "The host was relaxed with its symmetry kept. On a coarser k-mesh that both codes took, VASP's gap with the supercell's PAW files differs from our DFT code's in HSE06 by +0.011 eV (+1.4%), and in DD-RSH-CAM by +0.051 eV (+8.7%). The conduction-band bottom is set by our DFT code's gap, so depths below it from VASP's cells would change by as much against VASP's own.", "DD-RSH-CAM's share of exact exchange comes from the electronic permittivity in r²SCAN, and wasn't made self-consistent. Fitted to the screening in the random-phase approximation on r²SCAN's bands, its inverse range is 1.22 Å⁻¹.", "Spin–orbit coupling closes the host's gap in r²SCAN, or nearly does, and may invert its bands, so that gap's change may understate how far the edges move.", "The search can still miss a lower structure. In 91 settled defects of a random sample, twelve further random starting structures at each charge that they held lowered the least energy at some Fermi level by over 0.1 eV in 11, in r²SCAN's first supercell. The median of those falls was 0.4 eV (17% of the gap), and the largest 1.9 eV. Counting unstable charges too, 27 of 424 states fell by over 0.1 eV. This record's search had one more round than was tested there, and how often that still misses a structure wasn't measured.", "At a charge of 0 and −1, the search's last stage replaced its earlier state, for a gain of under 0.5 eV. That earlier state could still be the lower in a larger supercell or a hybrid.", "To scale any error here, 0.1 eV is 12% of this crystal's gap in HSE06. The tests and other runs of ours that the methods' notes cite mostly used earlier builds of the programs."], "on r²SCAN+rVV10": ["Aligned by the mean electrostatic potential, HSE06's valence-band top lies 0.15 eV below r²SCAN+rVV10's, and its conduction-band bottom 0.06 eV above r²SCAN+rVV10's, whose gap is 0.60 eV with the supercell's settings. Unless it is said below, a deep level stays put while those edges move, so its depth changes by that edge's shift.", "With r²SCAN+rVV10, VASP also relaxed the states that are stable or nearly so in a larger supercell, of 128 atoms whose images lie 16.8 Å apart, and corrected them likewise. That changed their energies by −0.04 eV at +2, +0.03 eV at +1, +0.19 eV at 0 and +0.36 eV at −1. In that cell they and the perfect crystal were last relaxed with four k-points in place of one, which by itself changed their energies by up to 0.01 eV, except that a state with a trapped or a widely spread carrier kept one, and takes that change from a state without it. The results include those changes, while the structures and the relaxation that follows a capture are the first cell's. Any other charge takes the change of the nearest one that was repeated. Counting from the valence-band top, the first cell alone gave (+2/+1) at 0.35 eV; (+1/0) at 0.80 eV.", "The level (+1/0) isn't given: a further electron may well be held like the one before it, but this method can't show how deeply. It isn't known whether the defect can turn negative.", "At a charge of +2, with three unpaired electrons and 83% of the atoms' spin on one Co, it has 4 S at 2.33 to 2.37 Å. At a charge of +1, with two unpaired electrons and 92% of the atoms' spin on one Co, it has 4 S at 2.24 to 2.54 Å.", "At a charge of +1 the defect can capture a hole from the valence-band top, which frees 0.42 eV. The atoms then move, by 4.4 amu^½ Å in mass-weighted distance, and give 0.34 eV to phonons, so the emission peaks at 0.07 eV. Of that relaxation, 0.08 eV is the correction for the cell's size, mostly for the ions' polarisation beyond it. The motion and its forces are only those within the cell. By the forces that set off that motion, the phonons' mean energy is 19 meV, and so the Huang–Rhys factor is 18. That makes the band 0.19 eV wide at half its height in the cold, and 0.32 eV at 300 K. The two states' parabolas cross 0.00 eV up, which is the classical barrier to capture without light. Any error in HSE06's gap passes into these energies. Stiff modes rule the phonons' mean energy, so the Huang–Rhys factor is a lower bound. This isn't the light of a transition within Co's own d or f shells, which wasn't calculated. By these energies so much of what the capture frees goes to phonons that it would hardly give light, so its peak and width are only for information. In our tests of an earlier version of this method in GaN, emission peaks were 0.15 to 0.9 eV too low, or 4 to 26% of its gap.", "Where Co has a partly filled d or f shell, its levels are less sure, since r²SCAN misplaces such a shell.", "These further numbers aren't settled. By r²SCAN+rVV10's own states, at +3, +2, +1, 0 and −1, (+1/0) lies 0.16 eV inside the conduction band.", "These numbers aren't settled, and are only for information. With the Fermi level at the valence-band top, the formation energy came out at 1.86 eV or less at a charge of 0. A bound isn't a run's energy, but that of the next charge with a weakly bound carrier added.", "With the Fermi level at the valence-band top, the formation energy is 3.26 eV at a charge of −1. By these runs that charge is never stable, and in a larger cell the defect may not keep it.", "The chemical potentials rest on energies at 0 K in r²SCAN+rVV10, by our DFT code, of the elements, the host and any competing phases, each relaxed within its symmetry and searched for lower magnetic states in small cells. Those phases were picked from lists of known and predicted crystals by earlier calculations and learned potentials' estimates, so one may have been missed. Unmeasured cells that seem to be only the host with a little of the guest weren't counted."], "on HSE06": ["Our DFT code then relaxed the perfect cell and five of the defect's structures in HSE06, on the same lattice but without dispersion forces. The perfect cell's atoms hardly moved. The valence-band top is the perfect cell's highest level, moved by HSE06's step from its k-point to the true top, and the gap of 0.8 eV is HSE06's by our DFT code.", "At each structure's end our DFT code searched for a lower electronic state, with the net spin free. The atoms were held in that search, so it can miss a state that is lower only once they have moved. For the states that count it found none more than 0.03 eV lower.", "With r²SCAN+rVV10, VASP also relaxed the states that are stable or nearly so in a larger supercell, of 128 atoms whose images lie 16.8 Å apart, and corrected them likewise. That changed their energies by −0.04 eV at +2, +0.03 eV at +1, +0.19 eV at 0 and +0.36 eV at −1. In that cell they and the perfect crystal were last relaxed with four k-points in place of one, which by itself changed their energies by up to 0.01 eV, except that a state with a trapped or a widely spread carrier kept one, and takes that change from a state without it. HSE06 wasn't run in that cell, and its energies at those charges are given the same changes. Any other charge takes the change of the nearest one that was repeated.", "As the Fermi level rises through the gap, the defect's charge goes from +2 to +1, then 0. (+2/+1) lies 0.62 eV above the valence-band top and 0.19 eV below the conduction-band bottom. (+1/0) isn't settled: at a charge of 0, a further electron may well be held like the one before it, but this method can't show by how much. It isn't known whether the defect can turn negative.", "Counting from the valence-band top, the study from r²SCAN+rVV10's energies, in the same gap, has (+2/+1) at 0.42 eV; (+1/0) not settled.", "At a charge of +2, with three unpaired electrons and 82% of the atoms' spin on one Co, it has 4 S at 2.35 to 2.37 Å. At a charge of +1, with two unpaired electrons and 91% of the atoms' spin on one Co, it has 4 S at 2.27 to 2.54 Å.", "The defect's own relaxation in HSE06 gained 0.03 eV at +2, 0.02 eV at +1, 0.06 eV at 0 and 0.08 eV at −1.", "At a charge of +1 the defect can capture a hole from the valence-band top, which frees 0.62 eV. The atoms then move, by 4.8 amu^½ Å in mass-weighted distance, and give 0.40 eV to phonons, so the emission peaks at 0.21 eV. Of that relaxation, 0.09 eV is the correction for the cell's size, mostly for the ions' polarisation beyond it. The motion and its forces are only those within the cell. By the forces that set off that motion, the phonons' mean energy is 20 meV, and so the Huang–Rhys factor is 21. That makes the band 0.21 eV wide at half its height in the cold, and 0.35 eV at 300 K. The two states' parabolas cross 0.03 eV up, which is the classical barrier to capture without light. Any error in HSE06's gap passes into these energies. Stiff modes rule the phonons' mean energy, so the Huang–Rhys factor is a lower bound. This isn't the light of a transition within Co's own d or f shells, which wasn't calculated. By these energies so much of what the capture frees goes to phonons that it would hardly give light, so its peak and width are only for information. This hybrid's light, as it's calculated here, wasn't checked against measurement.", "Where Co has a partly filled d or f shell, its levels are less sure, since its starting structures and spins come from semilocal functionals, and a hybrid too can misplace such a shell.", "These further numbers aren't settled. By HSE06's own states, at +2, +1, 0 and −1, (+1/0) lies 0.35 eV inside the conduction band."], "on DD-RSH-CAM": ["Our DFT code then relaxed the perfect cell and seven of the defect's structures in DD-RSH-CAM, on the same lattice but without dispersion forces. The perfect cell's atoms hardly moved. The valence-band top is the perfect cell's highest level, moved by DD-RSH-CAM's step from its k-point to the true top, and the gap of 0.6 eV is DD-RSH-CAM's by our DFT code. DD-RSH-CAM's share of exact exchange falls from 100% at short range to 7% at long range, which is the inverse of the crystal's electronic permittivity, and is half way between at 0.4 Å.", "At each structure's end our DFT code searched for a lower electronic state, with the net spin free. The atoms were held in that search, so it can miss a state that is lower only once they have moved. At a charge of −1 it found a state 2.25 eV lower, with a net moment of 2.0 μB, which isn't counted, since a carrier is in a band or a wide orbital there, which gains too much by exchange with itself in so small a cell.", "At a charge of +1 the defect was also relaxed from the structure and spin that it has in HSE06, which gave no clearly lower state that it holds tightly. At a charge of 0 the defect was also relaxed from the structure and spin that it has in HSE06, which gave no clearly lower state that it holds tightly.", "With r²SCAN+rVV10, VASP also relaxed the states that are stable or nearly so in a larger supercell, of 128 atoms whose images lie 16.8 Å apart, and corrected them likewise. That changed their energies by −0.04 eV at +2, +0.03 eV at +1, +0.19 eV at 0 and +0.36 eV at −1. In that cell they and the perfect crystal were last relaxed with four k-points in place of one, which by itself changed their energies by up to 0.01 eV, except that a state with a trapped or a widely spread carrier kept one, and takes that change from a state without it. DD-RSH-CAM wasn't run in that cell, and its energies at those charges are given the same changes. Any other charge takes the change of the nearest one that was repeated.", "As the Fermi level rises through the gap, the defect's charge seems to go from +2 to +1, then 0. (+2/+1) isn't settled: at a charge of +1, a further electron may well be held like the one before it, but this method can't show by how much. (+1/0) isn't settled: at a charge of +1, a further electron may well be held like the one before it, but this method can't show by how much. It isn't known whether the defect can turn negative.", "Counting from the valence-band top, the study from r²SCAN+rVV10's energies, in HSE06's gap of 0.8 eV, has (+2/+1) at 0.42 eV; (+1/0) not settled. That puts (+2/+1) 0.39 eV below HSE06's conduction-band bottom.", "At a charge of +2, with three unpaired electrons and 90% of the atoms' spin on one Co, it has 4 S at 2.40 Å.", "In DD-RSH-CAM some of the charge is in a band at a charge of 0, so that state is left out.", "The defect's own relaxation in DD-RSH-CAM gained 0.10 eV at +2, 0.35 eV at +1 and 0.44 eV at −1.", "Where Co has a partly filled d or f shell, its levels are less sure, since its starting structures and spins come from semilocal functionals, and a hybrid too can misplace such a shell.", "These further numbers aren't settled. A state at a charge of 0 isn't counted, since some of the charge is in a band. If it is counted, then by DD-RSH-CAM's own states, at +2, +1, 0 and −1, (+2/+1) lies 0.16 eV inside the conduction band, and (+1/0) lies 1.00 eV inside the conduction band. The energy of so spread an electron depends on the cell. At its one k-point, the perfect crystal's lowest empty level lies 0.37 eV above the conduction-band bottom, and the electron gains up to 0.12 eV by exchange with itself."]}, "run_times": ["HSE06 single point, with a search for lower states, in our DFT code, 2 runs (54 to 55 atoms): 231 to 537 s each on 8 vCPUs (AMD EPYC, Intel Xeon).", "HSE06 relaxation, with a search for lower states, in our DFT code, 6 runs (54 to 55 atoms): 129 to 2,285 s each on 8 vCPUs (AMD EPYC).", "HSE06 band edges of the host in our DFT code (2 atoms): 14 s on 16 vCPUs (Intel Xeon).", "DD-RSH-CAM single point, with a search for lower states, in our DFT code (54 atoms): 337 s on 8 vCPUs (Intel Xeon).", "DD-RSH-CAM relaxation, with a search for lower states, in our DFT code, 8 runs (54 to 55 atoms): 264 to 11,235 s each on 8 vCPUs (AMD EPYC, Intel Xeon).", "DD-RSH-CAM band edges of the host in our DFT code (2 atoms): 18 s on 16 vCPUs (Intel Xeon).", "HSE06 single point of a reference in our DFT code (2 atoms): 239 s on 8 vCPUs (AMD EPYC).", "r²SCAN+rVV10 single point, with a search for lower states, in our DFT code, 3 runs (54 to 55 atoms): 73 to 135 s each on 8 vCPUs (AMD EPYC).", "r²SCAN+rVV10 single point of a reference in our DFT code (2 atoms): 22 s on 8 vCPUs (AMD EPYC)."]}